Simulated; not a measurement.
{"material": "amorphous C₆₁Si₃₉ at 2.719 g/cm³", "nominal_atomic_percent": {"C": 61.0, "Si": 39.0}, "how_its_cells_were_made": "Learned potentials (NEPs) cooled 6 melts of about 100 atoms (starting temperature 3500 to 4300 K) at 7.6 to 36 K/ps, at the stated density. Of several coolings of each, the amorphous one of lowest energy was annealed by the learned potential PET-MAD. The amorphous ones were 2 from NEP89 and 4 from the NEP fitted to PBEsol. VASP, in r²SCAN+rVV10 without spin, then relaxed each glass's atoms at 0 K. Springs hindered gas molecules from forming while it was hot. The density is an input. So fast a quench leaves far more dangling bonds than a real film has, and the composition may really crystallise or unmix.", "cell": "Number 4 of 6. One cell's values scatter about the glass's.", "atoms_in_the_cell": {"C": 61, "Si": 39}, "structure": {"method": "A learned potential's quench, last relaxed in r²SCAN+rVV10 by our DFT code.", "cubic_cell_side_angstrom": 10.374, "positions_angstrom": {"C": [[0.96, 7.54, 0.09], [1.45, 9.98, 2.03], [2.55, 10.18, 9.8], [2.89, 2.3, 8.0], [2.1, 7.16, 3.41], [9.52, 9.32, 5.65], [9.47, 7.64, 2.44], [4.46, 9.41, 4.84], [4.22, 5.48, 0.09], [4.76, 1.7, 1.08], [3.24, 1.87, 6.67], [0.93, 3.81, 6.46], [4.71, 8.66, 0.45], [10.34, 2.76, 3.77], [2.95, 10.28, 2.43], [8.25, 4.97, 3.29], [6.48, 7.14, 8.72], [6.4, 7.51, 2.84], [8.81, 0.2, 9.77], [8.22, 3.77, 6.11], [3.18, 3.92, 2.8], [5.85, 1.78, 3.41], [8.24, 8.95, 5.64], [6.57, 0.12, 1.93], [0.7, 5.1, 1.84], [0.15, 6.49, 7.8], [3.39, 4.25, 10.21], [8.37, 6.01, 0.57], [10.31, 5.75, 4.73], [3.27, 7.58, 8.26], [9.97, 0.17, 6.33], [6.69, 4.02, 8.97], [8.36, 1.4, 2.96], [9.54, 3.58, 9.94], [7.26, 2.04, 3.79], [7.88, 0.2, 2.33], [5.28, 4.15, 6.47], [9.69, 1.78, 2.9], [5.83, 2.72, 9.31], [2.36, 1.28, 5.63], [6.63, 3.45, 1.19], [3.79, 7.74, 1.13], [1.99, 4.75, 9.54], [3.98, 3.6, 3.84], [4.47, 6.68, 5.23], [4.45, 4.86, 7.59], [1.56, 8.84, 5.59], [6.31, 1.23, 6.51], [3.67, 6.34, 1.04], [9.36, 1.36, 6.27], [7.04, 8.44, 5.91], [5.8, 2.63, 0.44], [5.01, 9.86, 8.09], [1.52, 2.23, 0.62], [9.21, 6.84, 8.01], [7.8, 0.42, 9.11], [4.63, 2.21, 4.17], [5.62, 1.15, 2.21], [10.02, 3.16, 8.74], [0.3, 8.59, 5.11], [9.81, 10.24, 0.33]], "Si": [[7.87, 4.27, 0.01], [8.12, 7.22, 9.59], [0.37, 1.02, 1.58], [7.9, 6.55, 2.38], [0.75, 3.94, 0.42], [6.96, 4.46, 7.19], [0.26, 7.32, 3.82], [1.46, 10.33, 6.69], [10.16, 6.56, 1.08], [3.07, 7.98, 4.83], [1.67, 6.64, 9.07], [6.31, 8.71, 1.48], [7.5, 6.75, 7.02], [2.45, 5.62, 2.35], [5.04, 8.24, 9.02], [5.69, 7.94, 4.44], [4.13, 3.39, 8.76], [5.6, 9.84, 6.31], [3.48, 6.3, 6.86], [10.09, 4.51, 3.33], [8.48, 5.39, 5.12], [1.07, 2.57, 5.12], [3.86, 0.03, 0.73], [8.81, 9.15, 1.59], [6.84, 3.85, 3.04], [9.64, 3.06, 6.96], [3.17, 2.87, 1.24], [3.09, 9.49, 8.17], [2.49, 8.49, 2.25], [1.47, 3.57, 8.16], [5.53, 5.57, 9.07], [0.98, 5.66, 6.25], [3.55, 0.58, 4.13], [5.02, 4.9, 4.73], [7.75, 2.02, 5.59], [6.24, 1.0, 8.39], [4.93, 2.36, 6.03], [1.09, 9.31, 0.24], [1.62, 1.31, 9.23]]}}, "density": {"method": "It's an input.", "g_per_cm3": 2.72}, "pressure": {"method": "The static pressure at that density, in r²SCAN+rVV10 by our DFT code.", "known_error": "It was within 1.5 GPa of VASP's in 19 films. It depends on the quench, and isn't a prediction of a deposited film's stress.", "gpa": -1.0}, "thermal_conductivity": {"method": "Calculated by the harmonic theory of Allen and Feldman, in r²SCAN+rVV10 without spin, by our plane-wave PAW DFT code. That relaxed the cell's atoms again at its volume, to 0.003 eV/Å, and found its force constants by perturbation theory, at 500 eV and the k-point (¼, ¼, ¼). They were interpolated to 4×4×4 wavevectors. The long-ranged forces of the Born charges are left out in this cell, where the filled and empty levels at that k-point, which may be a defect's, lie within 0.5 eV, and the levels there are smeared by 0.05 eV. A mode's diffusivity sums its couplings to the others by the heat flux, and we gave that sum's delta function a Gaussian's standard deviation of 1.8 meV, which is four spacings of the lower half of the modes. The modes have Bose–Einstein statistics, and the structure is frozen at every temperature. Anharmonicity, the long free paths of sound waves, any electrons' heat and a film's interfaces are left out.", "known_error": "It failed its check, and can read far too low. For 17 films of silicon nitride, silicon and carbon at room temperature, it gave a median 0.7 of the measured value, and 0.4 to 1.0 for eight in ten. It told them apart no better than one constant does. Hydrogenated silicon came out at a third of the measured value, and a bulk diamond-like carbon at under a tenth. Three carbon films read 0.8 to 1.5 at room temperature, and 0.4 to 0.9 at 100 K.", "cautions": ["Some of these results are doubtful; see the notes after them."], "at_300_k_w_per_m_k": 1.24, "along_x_y_and_z_at_300_k_w_per_m_k": [1.3, 1.21, 1.22], "by_temperature_w_per_m_k": {"100 K": 0.485, "150 K": 0.784, "200 K": 0.998, "250 K": 1.14, "300 K": 1.24, "400 K": 1.37, "500 K": 1.43, "600 K": 1.47}, "notes_on_the_results": {"cautions": ["In this cell, halving or doubling the Gaussian changes the value at 100 K by 20%."]}}, "run_times": ["r²SCAN+rVV10 relaxation, perturbation theory and Allen–Feldman sums in our DFT code (100 atoms): 396 s on 16 vCPUs (AMD EPYC)."]}